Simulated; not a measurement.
{"formula": "Sn", "space_group": "I4_1/amd", "property": "dilute substitutional solute", "of": {"solute": "La"}, "method": {"name": "r²SCAN supercell, relaxed in a fixed cell and corrected for its strain", "program": "dft", "known_error": "In pure non-magnetic metals, plain r²SCAN missed 22 measured heats of solution by 0.13 eV on average and up to 0.5, 32 changes of volume by 0.6 Å³ and up to 3.8, with transition metals' the worst, and 18 bindings with a vacancy by 0.07 eV and up to 0.2, and all three heats at saturation were 0.3 to 0.7 eV too high."}, "notes": ["One atom of La took the place of one of Sn in a supercell of 48 atoms that repeats every 11.8 Å, and the atoms were relaxed in the fixed cell.", "No site between the atoms was calculated. Each relaxation kept its starting symmetry, so a lower form with less would have been missed. Zero-point motion and the entropy of vibrations are left out.", "The values leave out spin–orbit coupling.", "The remaining notes are on the crystal's structure and ground state.", "A real form can lie above another if it is made at high pressure or temperature. DFT can also misrank two forms, as r²SCAN puts rutile above anatase, and hcp Co above bcc.", "r²SCAN puts grey tin, the reference for Sn, about 0.1 eV per atom too far below white tin, the metal (against the real difference in Mehl et al., arXiv:2010.07168). So a metal's formation energy can be about 0.1 eV too high for each Sn atom, as our fit to measured intermetallics also finds, with a wide scatter. That changes its energy above the hull only where elemental Sn is a competing phase."], "caution": "The crystal's structure or ground state is in some doubt; see the notes after the results.", "structure": {"origin_choice": 2, "cell": {"a": 5.881, "c": 3.19}, "sites": [["Sn", "4a", 0, 0.75, 0.125]], "relaxed_in": "r²SCAN", "starting_structure": "a measured one from the Crystallography Open Database"}, "values": {"replaces": "Sn", "heat_of_solution_from_its_element_eV": -1.32, "the_same_with_the_replaced_atom_put_in_its_reference_form_eV": -1.44, "heat_of_solution_at_saturation_eV": null, "change_of_volume_Å3_per_solute_atom": 15.6, "strongest_binding_with_a_neighbouring_vacancy_eV": 1.0}, "ground_state": {"method": "r²SCAN", "program": "dft", "energy_above_hull_meV_per_atom": 126, "magnetic_order": "none"}, "notes_on_the_results": {"notes": ["Its heat of solution is −1.44 eV, counted from double hcp La (space group P6_3/mmc). At saturation the heat is 0.80 eV, with a chemical potential, counted from the element at 0 K, of −2.24 eV for La, in equilibrium with solid La₂Sn₅ from the Materials Project. The higher that is, the less dissolves. The heats in these notes put the replaced atom in its element's reference form, which by this method lies 126 meV per atom below the host. That lowers them by as much, or by more where a compound sets one. The heat at saturation isn't settled for this form of the host, and is only for information.", "Relaxing moves the nearest atoms: 6 Sn by 0.22 Å outwards on average. By the cell's stress and the host's bulk modulus, each atom of La would swell the crystal by 15.6 Å³, or 57% of a mean atom's volume. For the fixed cell's strain, 0.02 eV has been taken off its energy there. No moment was put on the solute.", "Its binding energy with a vacancy of Sn at 3.05 Å is 1.00 eV, so they attract. There the La moves 1.26 Å towards the empty site, which is 41% of the way. With other neighbours it is 0.25 eV for Sn at 3.19 Å. Each is counted from the solute and the vacancy in cells of their own, with every cell corrected for its strain.", "The remaining notes are on the crystal's structure and ground state.", "Another structure of this formula, a measured one (COD 9008568) in space group Fd-3m, lies 126 meV per atom below the crystal."]}, "run_times": {"this_property": ["Choice of a supercell: 3 s on 16 vCPUs (Intel Xeon).", "r²SCAN single point, 3 runs (2 atoms, 3,000 k-points): 8 s each on 4 vCPUs (AMD EPYC), summing to 24 s.", "r²SCAN single point, 4 runs (5×5×5 k-mesh): from 77 s (48 atoms) to 3.0 min (47 atoms) on 16 vCPUs (AMD EPYC), summing to 7.8 min.", "r²SCAN relaxation in a fixed cell, 8 runs (16 k-points): from 32 s (48 atoms, 4 steps) to 95 s (47 atoms, 10 steps) on 16 vCPUs (AMD EPYC), summing to 6.8 min.", "Together these used 3.9 vCPU-hours.", "Its runs, timed or not, include those on the perfect crystal, but not any shared ones behind its elements' energies and its competing phases."]}}